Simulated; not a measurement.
{"formula": "C19H14N2O4", "space_group": "P-1", "property": "spin–orbit splittings at the band edges", "method": {"name": "r²SCAN with spin–orbit coupling", "program": "dft", "known_error": "In our tests on 11 semiconductors with no atom heavier than tellurium, r²SCAN's split-off energies were typically 5% under the measured ones (in Carrier and Wei, arXiv:cond-mat/0403409), while its gaps are usually too narrow, and its spin splittings have had only one test against measurement (Sakano et al., arXiv:1205.3005)."}, "notes": ["The bands, and so the gap, were made self-consistent with spin–orbit coupling, with no atom moved.", "The crystal has an inversion, which with time reversal keeps every level twofold, so no band's spins are split.", "Coordinates of k are in the reciprocal axes of the conventional cell."], "caution": "The crystal's structure or ground state is in some doubt; see the notes after the results.", "values": {"r²SCAN_gap_without_the_coupling_eV": 1.52, "r²SCAN_gap_with_the_coupling_eV": 1.52, "valence_top_at": "zone-boundary point k = (0, 0.5, 0.5)", "conduction_bottom_at": "zone-boundary point k = (0.5, 0, 0)", "valence_spin_splitting_meV": 0, "valence_spin_splitting_coefficient_α_eV_Å": 0, "conduction_spin_splitting_meV": 0, "conduction_spin_splitting_coefficient_α_eV_Å": 0}, "structure": {"cell": {"a": 5.681, "b": 9.858, "c": 12.774, "alpha": 84.09, "beta": 88.83, "gamma": 77.96}, "sites": [["C", "2i", 0.026, 0.0313, 0.3028], ["C", "2i", 0.0106, 0.191, 0.5497], ["C", "2i", 0.0181, 0.414, 0.7308], ["C", "2i", 0.0372, 0.145, 0.2208], ["C", "2i", 0.0359, 0.2944, 0.7992], ["C", "2i", 0.1555, 0.7199, 0.1326], ["C", "2i", 0.1897, 0.4795, 0.2722], ["C", "2i", 0.2077, 0.814, 0.3998], ["C", "2i", 0.1933, 0.9729, 0.6412], ["C", "2i", 0.2123, 0.0891, 0.5692], ["C", "2i", 0.229, 0.92, 0.3255], ["C", "2i", 0.2584, 0.6191, 0.511], ["C", "2i", 0.2511, 0.1348, 0.1535], ["C", "2i", 0.2708, 0.2408, 0.0804], ["C", "2i", 0.3157, 0.8593, 0.9912], ["C", "2i", 0.3651, 0.6135, 0.1343], ["C", "2i", 0.3797, 0.4937, 0.206], ["C", "2i", 0.4504, 0.3675, 0.9384], ["C", "2i", 0.4665, 0.2504, 0.0088], ["H", "2i", -0.0134, 0.9131, 0.0627], ["H", "2i", 0.122, 0.331, 0.0746], ["H", "2i", 0.1685, 0.4247, 0.6792], ["H", "2i", 0.1944, 0.211, 0.8011], ["H", "2i", 0.1975, 0.386, 0.3257], ["H", "2i", 0.2645, 0.5145, 0.4884], ["H", "2i", 0.2895, 0.4496, 0.938], ["H", "2i", 0.341, 0.6177, 0.5879], ["H", "2i", 0.3823, 0.0971, 0.532], ["H", "2i", 0.3969, 0.9175, 0.2837], ["H", "2i", 0.3941, 0.0435, 0.1607], ["H", "2i", 0.3758, 0.7967, 0.7188], ["H", "2i", 0.4493, 0.1118, 0.3628], ["H", "2i", 0.4577, 0.5867, 0.7939], ["O", "2i", -0.0101, 0.3101, 0.4846], ["O", "2i", 0.1306, 0.7503, 0.7936], ["O", "2i", 0.2793, 0.969, 0.9308], ["O", "2i", 0.3748, 0.6959, 0.4326], ["N", "2i", 0.1435, 0.8364, 0.0634], ["N", "2i", 0.3885, 0.8654, 0.6548]], "relaxed_in": "r²SCAN+rVV10", "starting_structure": "a measured one from the Crystallography Open Database"}, "ground_state": {"method": "r²SCAN+rVV10", "program": "dft", "energy_above_hull_meV_per_atom": 228, "magnetic_order": "none"}, "notes_on_the_results": {"notes": ["Without the coupling, neither edge is a threefold level that lies clear of the other bands, so no split-off energy is given.", "The remaining notes are on the crystal's structure and ground state.", "In our tests on crystals of molecules, so narrow a gap in r²SCAN+rVV10 was typically 25 to 40% narrower than HSE06's, which may itself be too narrow."]}, "run_times": {"this_property": ["r²SCAN single point, 2 runs (78 atoms): 10 s (16 k-points) and 20 s (60 k-points) on 16 vCPUs (AMD EPYC).", "r²SCAN single point with band energies, 2 runs (78 atoms, 16 k-points): 23 s (bands at 45 k-points) and 36 s (bands at 82 k-points) on 16 vCPUs (AMD EPYC).", "r²SCAN+SOC single point with band energies (78 atoms, 16 k-points, with a search for the band edges over many further k-points): 43 s on 16 vCPUs (AMD EPYC).", "Together these used 35 vCPU-minutes."]}}